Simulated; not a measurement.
{"material": "amorphous LaAlO₃", "defect": "Hf in place of La", "method": "These results are calculated by density functional theory, in the hybrid HSE06 unless a key names another functional. The film is modelled by 6 periodic cells, with no surface, which were chosen from 8 for a low energy and a wide gap. First the learned potential PET-MAD-S 1.6 quenched them from the melt at about 60 K/ps, with springs to keep hot anions from pairing. r²SCAN then aged each by keeping whichever of over 100 local disturbances lowered it, and r²SCAN+rVV10 relaxed it to zero stress. Plain r²SCAN then relaxed its atoms once more. Each site is a random La atom of a cell. The film only relaxes about the defect, and isn't melted or annealed with it, so an impurity that was there during growth may be bonded otherwise. Our plane-wave PAW DFT code relaxed each charge at fixed volume and spin, first in r²SCAN (500 eV) from distorted starts and from the neighbouring charges' structures, and then in HSE06 (450 eV) from the best of those, at the k-point (¼, ¼, ¼), with Γ too for the band edges. Spin–orbit coupling and zero-point motion are left out. Charged cells have Kumagai and Oba's correction, and vertical levels that of Gake et al., both in our own code, with the film's dielectric constants from perturbation theory in r²SCAN, at Γ in one to three of its cells.", "known_error": "In our tests, mostly on vacancies, H and main-group guests in oxides and nitrides, a site's thermodynamic level in HSE06 moved by 0.05 eV in VASP at the same structures (root mean square), by 0.2 in a cell four times as large, and by 0.2 with 60% more starts, which moved a mean of six sites by 0.1. Most hardly moved, and a few by 1 eV or more. Those starts moved HSE06's vertical levels by 0.4 eV, and formation energies in both HSE06 and r²SCAN by 0.2, apart from two sites in Si₃N₄. Where we compared them, HSE06's gaps of such cells lay from about 1.5 eV under measured ones (SiO₂ and AlN) to about 1 over (Nb₂O₅), so whether a level near an edge is in a real film's gap isn't settled.", "check_against_measurements": "In HSE06, eleven vertical levels in amorphous oxides were 0.9 eV from measured absorption, photoemission and detrapping energies (root mean square), which misses our bar of 0.6, though an absorption also has the attraction that these leave out. The error in a change was 1.2 eV, against 2.1 for predicting none. HSE06's thermodynamic levels in two silicate glasses failed against redox potentials in melts: under 80% of pairs were in order, and changes were worse than predicting none. A melt compensates each charge and these cells don't, and the errors follow the defect's charge, by about 1 eV for each unit.", "definitions": "A level is the Fermi level at which two relaxed charges are equal in energy, whatever barrier lies between them. A vertical level keeps the atoms of its first charge, and has no attraction between electron and hole. Each method's edges are its own highest filled and lowest empty levels of the same cell with nothing added. They can be tail states, and they and the film's own traps can lie on the miscoordinated atoms that a fast quench leaves. U is the level at which a charge gains an electron less that at which it loses one. It is given only at sites where every carrier is on or beside the defect, and the spin on the Hf changes in both steps with no bond between anions made or broken, so its mean needn't be the difference of the mean levels. A carrier counts as spread if under about half of it lies in a sphere of 15 atoms' volume. So small a cell can't hold a shallow, hydrogen-like state. A state with no unpaired electron is spin-restricted. Each method has its own state of each charge, which is the lowest that it found, except that one with a spread carrier has to be 0.7 eV lower to count, and one with a carrier trapped elsewhere 0.5 eV. Charges that weren't tried can be lower, as the film itself can trap further carriers. A bond is any contact within 0.45 Å of the covalent radii's sum that no third atom bridges at over 80°. Formation energies have the Fermi level at the method's own valence edge, and exchange atoms with hcp Hf and double hcp La. They leave out what the glass itself gained, where undoing the defect shows a gain. If the Hf held all the change, its formal valence would be the charge plus 3. An atom's spin or share is that in its Voronoi cell.", "charges_tried": ["+1", "0", "−1"], "site": "6 of 6", "place_angstrom": [2.47, 3.36, 10.62], "bonds_of_the_La_that_was_there_in_r2scan": "O at 2.33, O at 2.37, O at 2.39, O at 2.44, O at 2.60, O at 2.66 Å", "the_host_cells_atoms_by_number_of_bonds_in_r2scan": {"Al": {"4": 16, "5": 5}, "La": {"6": 9, "7": 7, "8": 5}, "O": {"3": 21, "4": 41, "5": 1}}, "structure_before_relaxing_made_from_the_r2scan_host": {"lattice_angstrom": [[11.279, -0.109, -0.594], [-0.114, 11.239, 0.121], [-0.589, 0.108, 11.997]], "positions_angstrom": {"Al1": [9.94, 8.57, 10.46], "Al2": [1.31, 3.86, 5.98], "Al3": [10.45, 3.43, 3.3], "Al4": [5.85, 9.24, 1.19], "Al5": [0.14, 8.69, 5.21], "Al6": [9.59, 3.07, 6.33], "Al7": [3.1, 6.09, 8.29], "Al8": [7.46, 5.96, 12.18], "Al9": [9.51, 1.26, 1.74], "Al10": [6.97, 2.63, 9.95], "Al11": [7.73, 1.95, 4.01], "Al12": [1.02, 6.56, 10.64], "Al13": [4.09, 8.03, -1.28], "Al14": [3.2, 5.83, 5.51], "Al15": [5.57, 4.39, 4.13], "Al16": [6.9, 6.48, 2.33], "Al17": [8.65, 10.23, 0.07], "Al18": [3.39, 0.26, 1.31], "Al19": [0.38, 6.06, 7.49], "Al20": [2.9, 1.43, 7.67], "Al21": [5.07, 5.32, 10.15], "La22": [3.29, 6.24, 1.86], "La23": [3.0, 9.24, 7.44], "La24": [6.49, 8.39, 9.4], "La25": [5.67, 3.47, 7.23], "La26": [9.36, 8.52, 7.25], "La27": [5.06, 0.09, 10.19], "La28": [9.08, 5.77, 5.07], "La29": [-0.38, 6.76, 2.0], "La30": [3.41, 9.26, 3.7], "La31": [6.19, -0.03, 6.46], "La32": [8.96, 0.56, 8.91], "La33": [5.91, 2.95, 1.12], "La34": [8.55, 9.72, 3.63], "La35": [10.47, 3.39, 11.4], "La36": [0.28, 0.66, 5.88], "La37": [0.44, 10.24, 2.09], "La38": [1.14, 11.13, 10.22], "La39": [2.35, 2.95, 2.93], "La40": [5.87, 7.34, 5.69], "La41": [8.49, 5.42, 9.06], "O42": [10.05, 6.24, 7.57], "O43": [7.8, 10.11, 7.71], "O44": [4.28, 4.52, 11.52], "O45": [10.02, 9.05, 0.05], "O46": [1.57, 4.68, 1.62], "O47": [5.45, 8.87, -0.49], "O48": [0.56, 2.77, 4.67], "O49": [4.42, 1.54, 6.82], "O50": [6.34, 4.17, 9.41], "O51": [10.55, 2.68, 1.72], "O52": [10.29, 0.15, 2.89], "O53": [5.69, 7.78, 2.22], "O54": [6.78, 5.72, 3.92], "O55": [6.08, 1.93, 11.24], "O56": [4.24, 6.98, 9.54], "O57": [7.68, 0.33, 4.65], "O58": [6.68, 1.51, 8.58], "O59": [2.32, 4.55, 4.65], "O60": [10.34, 9.75, 5.46], "O61": [2.46, 0.36, 2.83], "O62": [4.8, 9.48, 5.58], "O63": [2.11, 10.65, 0.44], "O64": [2.74, 9.44, 9.84], "O65": [7.03, 6.85, 7.61], "O66": [8.15, 7.94, 5.11], "O67": [3.2, 1.43, 9.42], "O68": [1.76, 11.21, 7.68], "O69": [3.74, 1.91, 0.81], "O70": [6.9, 5.05, 1.28], "O71": [7.93, 1.84, 2.27], "O72": [5.0, 10.03, 8.38], "O73": [-0.17, 7.5, 11.46], "O74": [1.76, 8.05, 2.31], "O75": [3.71, 7.02, 6.89], "O76": [9.73, 0.44, 0.22], "O77": [6.35, 2.88, 4.53], "O78": [10.95, 4.28, 6.1], "O79": [9.6, 5.23, -0.3], "O80": [10.29, 5.15, 3.21], "O81": [9.19, 2.9, 4.52], "O82": [7.48, 9.91, 1.35], "O83": [4.47, 4.18, 2.79], "O84": [6.51, 6.32, 10.75], "O85": [10.36, 9.87, 9.31], "O86": [1.48, 6.78, 8.87], "O87": [7.29, 10.44, 10.52], "O88": [0.49, 1.96, 10.84], "O89": [10.61, 8.47, 3.05], "O90": [1.66, 9.57, 5.23], "O91": [8.7, 2.83, 9.94], "O92": [10.01, 1.5, 6.92], "O93": [2.48, 7.03, 11.57], "O94": [4.65, 10.42, 1.75], "O95": [8.7, 7.77, 9.56], "O96": [3.88, 4.6, 8.82], "O97": [0.07, 7.25, 6.17], "O98": [4.83, 4.97, 5.63], "O99": [0.63, 4.86, 10.64], "O100": [8.22, 4.0, 6.88], "O101": [8.39, 7.03, 1.53], "O102": [3.68, 6.97, 4.21], "O103": [1.99, 5.31, 6.94], "O104": [1.78, 2.51, 6.96], "Hf105": [2.47, 3.36, 10.62]}}, "gap_in_hse06_ev": 5.2, "gap_in_r2scan_ev": 4.15, "levels": [{"charges": "+1/0", "above_valence_edge_in_hse06_ev": 4.42, "below_conduction_edge_in_hse06_ev": 0.78, "above_valence_edge_in_r2scan_ev": 3.7}, {"charges": "0/−1", "above_valence_edge_in_hse06_ev": 4.69, "below_conduction_edge_in_hse06_ev": 0.51, "above_valence_edge_in_r2scan_ev": 3.97}], "vertical_levels": [{"from_charge": "0", "to_charge": "+1", "above_valence_edge_in_hse06_ev": 2.92, "below_conduction_edge_in_hse06_ev": 2.28}, {"from_charge": "−1", "to_charge": "0", "above_valence_edge_in_hse06_ev": 3.75, "below_conduction_edge_in_hse06_ev": 1.46}], "u_by_charge_in_hse06_ev": {"0": 0.26}, "states_in_hse06": [{"charge": "+1", "unpaired_electrons": 0, "lowest_of_the_charges_tried_at_fermi_levels": "below 4.42 eV", "formation_energy_in_r2scan_ev": -2.27, "correction_included_in_hse06_ev": 0.11, "bonds_of_the_added_Hf": "O at 2.06, O at 2.06, O at 2.07, O at 2.08, O at 2.25, O at 2.41 Å", "unpaired_electrons_tried_in_either_method": [0], "starts": {"HSE06": 1, "r²SCAN": 7}, "largest_force_ev_per_angstrom": 0.026, "relaxed_positions_of_atoms_that_moved_over_0.15_angstrom": {"Al12": [1.2, 6.5, 10.69], "La35": [10.63, 3.53, 11.38], "O44": [4.19, 4.34, 11.48], "O46": [1.42, 4.81, 1.69], "O61": [2.52, 0.52, 2.72], "O67": [3.2, 1.68, 9.44], "O69": [3.85, 1.83, 0.42], "O73": [-0.19, 7.26, 11.39], "O76": [9.82, 0.32, 0.26], "O88": [0.89, 2.16, 10.97], "O93": [2.52, 7.17, 11.67], "O96": [3.74, 4.51, 8.95], "O99": [1.24, 4.74, 10.78], "Hf105": [2.64, 3.24, 10.68]}}, {"charge": "0", "unpaired_electrons": 1, "carriers": "on or beside the defect", "lowest_of_the_charges_tried_at_fermi_levels": "above 4.42 eV and below 4.69 eV", "formation_energy_in_r2scan_ev": 1.43, "bonds_of_the_added_Hf": "O at 2.05, O at 2.06, O at 2.07, O at 2.10, O at 2.22 Å", "atoms_with_most_spin": [{"atom": "Hf105", "spin": 0.34}, {"atom": "La39", "spin": 0.19, "from_the_added_atom_angstrom": 4.1, "bonds": "O at 2.33, O at 2.42, O at 2.43, O at 2.46, O at 2.52, O at 3.11 Å"}], "unpaired_electrons_tried_in_either_method": [1], "starts": {"HSE06": 1, "r²SCAN": 9}, "largest_force_ev_per_angstrom": 0.011, "relaxed_positions_of_atoms_that_moved_over_0.15_angstrom": {"Al1": [10.02, 8.44, 10.44], "Al10": [7.17, 2.63, 9.95], "Al12": [1.21, 6.43, 10.69], "Al18": [3.44, 0.13, 1.17], "La22": [3.15, 6.32, 1.95], "La27": [5.14, 0.24, 10.24], "La35": [10.63, 3.5, 11.43], "O44": [4.19, 4.21, 11.28], "O45": [10.1, 8.93, 0.03], "O46": [1.25, 4.98, 1.8], "O53": [5.64, 7.67, 2.11], "O55": [6.36, 1.93, 11.3], "O61": [2.56, 0.54, 2.66], "O67": [3.14, 1.69, 9.47], "O69": [4.12, 1.43, 0.19], "O70": [6.82, 4.97, 1.18], "O73": [-0.19, 7.22, 11.33], "O76": [9.8, 0.27, 0.33], "O88": [0.74, 2.01, 10.96], "O91": [8.9, 2.79, 9.91], "O96": [4.1, 4.66, 8.58], "O99": [1.22, 4.66, 10.82], "O104": [1.83, 2.51, 6.79], "Hf105": [2.5, 3.06, 10.93]}}, {"charge": "−1", "unpaired_electrons": 0, "carriers": "on or beside the defect", "lowest_of_the_charges_tried_at_fermi_levels": "above 4.69 eV", "formation_energy_in_r2scan_ev": 5.4, "correction_included_in_hse06_ev": 0.1, "bonds_of_the_added_Hf": "O at 2.04, O at 2.06, O at 2.09, O at 2.19, O at 2.37, La at 3.98 Å", "other_minima": [{"uncorrected_energy_over_this_in_hse06_ev": 0.36, "unpaired_electrons": 2, "carriers": "some trapped elsewhere in the film"}], "unpaired_electrons_tried_in_either_method": [0, 2], "starts": {"HSE06": 2, "r²SCAN": 12}, "largest_force_ev_per_angstrom": 0.03, "relaxed_positions_of_atoms_that_moved_over_0.15_angstrom": {"Al10": [7.19, 2.64, 9.94], "Al12": [1.21, 6.43, 10.69], "Al16": [6.84, 6.36, 2.24], "Al18": [3.45, 0.08, 1.14], "Al21": [5.07, 5.21, 10.02], "La22": [3.09, 6.25, 1.96], "La27": [5.13, 0.28, 10.24], "La33": [5.86, 2.84, 1.02], "La35": [10.65, 3.49, 11.48], "O44": [4.19, 4.18, 11.21], "O46": [1.16, 5.04, 1.84], "O49": [4.47, 1.53, 6.96], "O53": [5.64, 7.63, 2.1], "O55": [6.4, 1.95, 11.29], "O61": [2.62, 0.52, 2.66], "O63": [2.03, 10.49, 0.45], "O67": [3.13, 1.65, 9.46], "O69": [4.24, 1.2, 0.04], "O70": [6.81, 4.94, 1.16], "O73": [-0.18, 7.24, 11.32], "O76": [9.78, 0.27, 0.35], "O80": [10.12, 5.16, 3.23], "O86": [1.5, 6.61, 8.91], "O88": [0.68, 2.0, 10.86], "O90": [1.6, 9.72, 5.19], "O91": [8.92, 2.79, 9.9], "O94": [4.62, 10.21, 1.83], "O96": [4.16, 4.68, 8.51], "O99": [1.21, 4.68, 10.85], "O101": [8.32, 6.9, 1.44], "O104": [1.84, 2.51, 6.75], "Hf105": [2.45, 3.06, 10.99]}}]}